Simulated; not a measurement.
{"step": "RhCl(CO)2* + O* → RhCl(CO)* + CO2*", "face": "Rh(211)", "about": "Part of a network of reactions for the thermal atomic layer deposition of Rh on itself. The slab was cut from the crystal at rev-vdW-DF2's lattice (a = 3.811 Å), and is 8.4 Å thick, with its lowest 50% of atoms held. It has (111) terraces three atoms wide, between (100) steps. In rev-vdW-DF2's tests of this slab with Cl, CO and an adatom, a finer k-mesh than the energies' moved an energy of adsorption by up to 0.02 eV (1.3%), a wider cell (where the site was the same) by 0.006 eV (0.4%), and more held layers by 0.03 eV (1.7%), where the percentages are of those energies' mean size. The clean slab has no moment in rev-vdW-DF2, but r²SCAN+rVV10 has a magnetic state that is 2 meV an atom lower, which isn't used.", "method": "Plane-wave PAW DFT in our DFT code. rev-vdW-DF2 made the structures and vibrations, from starts that learned potentials proposed, and r²SCAN+rVV10, optB88-vdW and RPBE are single points on those structures. optB88-vdW is close kin to rev-vdW-DF2, so their agreement shows little, and RPBE has no dispersion, so it binds large fragments too weakly. A star marks what is adsorbed. Each fragment is alone in its cell on a clean face, where a film that grows is crowded and rough. Energies are electronic, with no zero-point energy unless they say so. The slab is Rh72, with its lowest 36 atoms held, in a cell of 1.07 nm² by 25 Å, with a dipole correction. Its k-mesh is 2×2 shifted for structures and 3×3 for energies, which are extrapolated from a Gaussian smearing of 0.2 eV. Each energy had a search for lower electronic states. rev-vdW-DF2's also tested for a magnet, and the other methods have spin only where it found one. Wavenumbers are with the slab held still, so by the reduced mass the stretch of a bond to one of its atoms is too low, by up to about half where that atom is much the lighter. Reactants and products are each at their lowest found, and apart, from runs that aren't among those timed here. For a metal complex that any cycle doses, a whole silane, H2, O2, O3 and N2O, that is only among the forms in which it lands from the gas. Atoms count as bonded within 1.22 times the sum of their covalent radii plus 0.1 Å, and hollows of different stacking aren't told apart.", "search": "The learned potential PET-MAD began 36 scans and 80 guesses with the bonds half made, and refined the lowest. Another learned potential climbed from 32 copies of the lowest tops. DFT tried 2 of the lowest paths, and a lower one may exist. Moves between sites and conformers are taken to be faster than the step. One calculator jumped between all these structures, which is the likely cause of any warning on its trajectory's energy.", "known_errors": ["Against 15 barriers of small molecules on Ru, Rh, Ir and NiAl, derived from measurements (three are those of functionals that match molecular beams, one of them RPBE), the mean absolute error was 0.41 eV (46% of the mean size) in rev-vdW-DF2, 0.50 (55%) in r²SCAN+rVV10, 0.35 (39%) in optB88-vdW and 0.16 (18%) in RPBE. On average rev-vdW-DF2 put the 7 from the gas 0.56 eV (77%) too low, the 5 splittings on the surface 0.29 eV (31%) too low and the 3 recombinations 0.28 eV (22%) too high. In rev-vdW-DF2, 29 differences between them of over 0.2 eV (0.87 on average) were 58% off, and 86% had the right sign. So rev-vdW-DF2 missed our pass mark (0.2 eV and 25%, with differences under 50% off and 85% right in sign). RPBE met it. Trends between faces are barely tested. No measured case had a halogen, a precursor or a large ligand, or was on Mo or a silicide.", "In all 26 whole reactions that were checked against tabulated enthalpies (of metal halides, carbonyls and RuO₄), all four methods put the way from the gaseous precursor to the film too far uphill, by a mean 1.6 to 1.9 eV a molecule (47% to 57% of the mean size). Their spread doesn't show this error, and how it's shared among the steps is unknown.", "A random 162 steps were searched again on PET-MAD alone, about three times as hard and from another seed. In rev-vdW-DF2 its top was over 0.1 eV lower (about 14% of a typical barrier) in 24, and that much higher in 11. Only 10 of the lower ones were converged saddles that lead to the products, and those were at most 0.5 eV lower.", "As a test of the program alone, VASP made r²SCAN+rVV10 single points on the same structures for 1099 steps of smaller fragments without spin. Its barriers differed from our DFT code's by a mean 0.004 eV (0.6% of their mean size), and by at most 0.03."], "outcome": "The top is a saddle that was converged on DFT's forces, with a negative curvature along its mode. DFT relaxations from its two sides gave the structures before and after it. Those could stop at 0.05 eV/Å, so either may be a shelf and no true minimum. It's the highest point of a path of several stages, not all of which DFT followed.", "top_above_the_reactants_eV": {"rev-vdW-DF2": 1.18, "r²SCAN+rVV10": 1.24, "optB88-vdW": 1.16, "RPBE": 1.25, "range": "0.09 eV, 7% of their mean size (0.08 eV without RPBE)"}, "reaction_energy_eV": {"rev-vdW-DF2": 0.11, "r²SCAN+rVV10": -0.09, "optB88-vdW": 0.21, "RPBE": 0.44, "range": "0.53 eV, 249% of their mean size (0.30 eV without RPBE)", "signs": "differ"}, "rates": {"about": "By transition-state theory, at kT/h over the highest in free energy of the top and the two sides, with no tunnelling, diffusion or count of equivalent paths. Where two fragments meet, a constant is per site, and is to be multiplied by both coverages. The adsorbate's atoms vibrate harmonically on a rigid slab, with imaginary modes and those under 50 cm⁻¹ raised to that, which understates the entropy of what is loosely bound.", "°C": [200, 300, 400], "forward": {"rev-vdW-DF2_zero_point_change_to_the_top_eV": -0.01, "rev-vdW-DF2_prefactor_over_the_top_at_300_°C_per_s": "5.2e+12", "log10_rate_constant_per_s": {"rev-vdW-DF2": [0.2, 2.4, 4.0], "r²SCAN+rVV10": [-0.4, 1.9, 3.6], "optB88-vdW": [0.5, 2.7, 4.2], "RPBE": [-0.5, 1.8, 3.5], "range": [1.0, 0.9, 0.7], "range_without_RPBE": [0.9, 0.8, 0.6]}}, "backward": {"rev-vdW-DF2_zero_point_change_to_the_top_eV": -0.05, "rev-vdW-DF2_prefactor_over_the_top_at_300_°C_per_s": "1.5e+14", "log10_rate_constant_per_s": {"rev-vdW-DF2": [3.2, 5.2, 6.6], "r²SCAN+rVV10": [0.5, 3.0, 4.7], "optB88-vdW": [4.5, 6.3, 7.5], "RPBE": [6.0, 7.5, 8.6], "range": [5.5, 4.5, 3.9], "range_without_RPBE": [4.0, 3.3, 2.8]}}}, "in_rev-vdW-DF2": {"apart": {"RhCl(CO)2*": "Rh to 5 Rh; C to 1 Rh (×2); Cl to 3 Rh", "O*": "O to 2 Rh", "RhCl(CO)*": "Rh to 5 Rh; C to 1 Rh; Cl to 2 Rh", "CO2*": "O to 1 Rh; C to 3 Rh; O to 2 Rh"}, "along_the_path": {"before": {"eV_against_the_top_on_the_structures_mesh": -0.89, "parting_Rh1–C4_Å": 1.87, "forming_C4–O7_Å": 3.01, "bonded": "Rh to 5 Rh; C to 1 Rh; Cl to 3 Rh; O to 2 Rh"}, "top": {"eV_against_the_top_on_the_structures_mesh": 0.0, "parting_Rh1–C4_Å": 1.98, "forming_C4–O7_Å": 1.74, "bonded": "Rh to 5 Rh; C to 1 Rh; Cl to 3 Rh; O to 2 Rh"}, "after": {"eV_against_the_top_on_the_structures_mesh": -0.47, "parting_Rh1–C4_Å": 2.02, "forming_C4–O7_Å": 1.26, "bonded": "Rh to 5 Rh; C to 1 Rh; Cl to 3 Rh; O to 1 Rh"}}, "at_the_top": {"bonds_to_the_slab_Å": {"Rh1–Rh(s)": [2.61, 2.64, 2.74, 2.75, 2.75], "C2–Rh(s)": [1.99], "Cl6–Rh(s)": [2.49, 2.51, 2.58], "O7–Rh(s)": [1.98, 2.01]}, "own_bonds_Å": {"Rh1–C2": 2.04, "C2–O3": 1.17, "Rh1–C4": 1.98, "C4–O5": 1.17, "Rh1–Cl6": 2.81, "C4–O7": 1.74}, "bader_charge_e": -1.05, "bader_charges_e": {"Rh1": 0.29, "C2": 0.83, "O3": -1.06, "C4": 1.12, "O5": -1.1, "Cl6": -0.39, "O7": -0.75}, "work_function_eV": {"clean": 5.15, "with_it": 5.9}, "d_band_centre_of_the_bonded_atoms_when_clean_eV": -1.73, "largest_move_of_a_slab_atom_Å": 0.15, "wavenumbers_cm-1": "464i 34 51 69 85 100 113 150 172 194 198 255 304 333 350 367 387 433 599 1829 1853", "structure_Å": "Rh1 0.00 0.00 0.88; C2 0.22 -1.78 1.85; O3 0.51 -2.08 2.95; C4 -1.35 0.99 1.94; O5 -1.43 1.84 2.74; Cl6 2.63 0.87 1.40; O7 -2.90 0.36 1.44; Rh(s) -0.89 0.86 -1.45; Rh(s) 1.22 -0.88 -1.41; Rh(s) 1.51 1.70 -0.67; Rh(s) -0.19 -2.63 0.10; Rh(s) -2.30 -0.91 0.04; Rh(s) 3.69 -0.05 -0.67; Rh(s) 4.02 2.56 0.03; Rh(s) -4.29 0.87 0.09"}}, "run_times": ["a search for a fragment's poses with the learned potential PET-MAD (78 atoms): 1,270 s on 16 vCPUs (AMD EPYC).", "a search for a step's saddles with the learned potential PET-MAD (79 atoms): 4,681 s on 16 vCPUs (AMD EPYC).", "rev-vdW-DF2 search for a saddle and its ends in our DFT code, with the learned potential PET-MAD choosing the steps (79 atoms): 883 s on 16 vCPUs (AMD EPYC).", "rev-vdW-DF2 relaxation of a slab in our DFT code (72 atoms): 34 s on 16 vCPUs (AMD EPYC).", "rev-vdW-DF2 single point on a slab in our DFT code, with a search for lower electronic states, 3 runs (72 to 79 atoms): 25 to 520 s each on 16 vCPUs (AMD EPYC, Intel Xeon).", "r²SCAN+rVV10 single point on a slab in our DFT code, with a search for lower electronic states, 2 runs (72 to 79 atoms): 122 to 169 s each on 16 vCPUs (AMD EPYC).", "optB88-vdW single point on a slab in our DFT code, with a search for lower electronic states, 2 runs (72 to 79 atoms): 38 to 207 s each on 16 vCPUs (AMD EPYC, Intel Xeon).", "RPBE single point on a slab in our DFT code, with a search for lower electronic states, 2 runs (72 to 79 atoms): 29 to 60 s each on 16 vCPUs (AMD EPYC, Intel Xeon).", "searches for saddles and their ends with a learned potential, and not DFT (79 atoms): 21 s on one shared H100.", "rev-vdW-DF2 force constants of an adsorbate by finite differences in our DFT code, 2 runs (79 atoms): 340 to 974 s each on 16 vCPUs (AMD EPYC, Intel Xeon)."]}